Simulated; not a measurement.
{"formula": "C5H8ClN5O6", "space_group": "P-1", "property": "relaxed structure and formation energy", "method": {"name": "r²SCAN+rVV10", "program": "dft", "known_error": "On molecular and organic crystals with hydrogen in our tests, none with a Hubbard U, it put 14 formation energies 0.1 eV per atom below their measured enthalpies, and made volumes 5% too small, on average. Its competing phases and elements may have used any of our builds. Put on one zero, their energies agreed within 0.13 meV per atom in nine of ten, but about one magnetic run in fifty ended in another state."}, "notes": ["The hull is built from a list of measured and predicted phases of these elements, in the same method. Most of those were relaxed by a learned potential and then loosely by DFT, which in a few left the potential's cell as it was.", "The formation energy leaves out zero-point energy, which matters with so much hydrogen, and in our tests those of compounds rich in N–H bonds lay 0.06 to 0.19 eV per atom below their measured enthalpies.", "The cohesive energy is relative to free atoms, and not to free molecules.", "An organic compound can lie far above the hull and still keep, since its bonds change only over high barriers.", "The groups are judged by their atoms' distances, and leave out bonds to metals.", "A label such as C1 counts that element's sites, in the structure's order.", "The formation energy is relative to graphite, H₂ molecules, O₂ molecules, N₂ molecules and Cl₂ molecules.", "Our list of phases has no other structure of this formula, so none was compared.", "In a crystal of molecules, the gap in r²SCAN+rVV10 was typically 35 to 45% narrower than by G₀W₀ in our tests."], "values": {"formation_energy_eV_per_atom": -0.375, "energy_above_hull_meV_per_atom": 415, "cohesive_energy_eV_per_atom": 4.36, "band_gap_eV": 2.89, "gap_is_direct": true, "least_direct_gap_eV": 2.89, "density_g_per_cm3": 1.99, "volume_Å3_per_atom": 8.99, "magnetic_order": "none", "covalent_groups_of_non_metals_per_formula_unit": {"C5H8N5O2": 1, "ClO4": 1}, "dimensions_of_bonding": 0, "is_polar": false, "nearest_neighbours_Å": {"H–N": 1.01, "C–H": 1.08, "C–O": 1.24, "C–N": 1.32, "O–Cl": 1.43}, "neighbours": {"C1": "1 N at 1.39 Å and 2 C at 1.41 and 1.42 Å", "C2": "3 N (2 at 1.32 and 1 at 1.36 Å)", "C3": "1 H at 1.08 Å and 2 N at 1.32 and 1.34 Å (N–C–N 110°)", "C4 and C5": "1 O at 1.24 to 1.26 Å, 1 N at 1.40 Å and 1 C at 1.41 to 1.42 Å", "H1": "1 N at 1.01 Å, facing 1 O at 2.07 Å (N–H···O 166°)", "H2": "1 C at 1.08 Å", "H3, H4, H5, H6 and H7": "1 N at 1.01 to 1.03 Å, facing 1 O at 1.90 to 1.95 Å (N–H···O 130 to 173°)", "H8": "1 N at 1.04 Å, facing 1 O at 1.70 Å (N–H···O 169°)", "O1, O4, O5 and O6": "1 Cl at 1.43 to 1.46 Å", "O2 and O3": "1 C at 1.24 to 1.26 Å", "N1, N2 and N4": "1 H at 1.02 to 1.04 Å and 2 C at 1.32 to 1.40 Å (C–N–C 109 to 126°)", "N3 and N5": "2 H at 1.01 Å (118 to 119° apart) and 1 C at 1.32 Å", "Cl": "4 O (1 at 1.43, 1 at 1.45 and 2 at 1.46 Å)"}, "lowest_mixture_of_other_formulas": [{"formula": "C3H3O3N3", "space_group": "C2/c", "share_of_atoms": 0.64, "formation_energy_eV_per_atom": -0.711, "structure_is_from": "the Materials Project"}, {"formula": "NH4Cl", "space_group": "P-43m", "share_of_atoms": 0.24, "formation_energy_eV_per_atom": -0.706, "structure_is_from": "the Materials Project"}, {"formula": "CO2", "space_group": "Pa-3", "share_of_atoms": 0.12, "formation_energy_eV_per_atom": -1.384, "structure_is_from": "the Materials Project"}], "energy_above_that_mixture_meV_per_atom": 415}, "structure": {"cell": {"a": 4.772, "b": 9.715, "c": 9.907, "alpha": 99.76, "beta": 96.39, "gamma": 90.96}, "sites": [["C", "2i", 0.0029, 0.4315, 0.1968], ["C", "2i", 0.0728, 0.2698, 0.5345], ["C", "2i", 0.1012, 0.2557, 0.0386], ["C", "2i", 0.1218, 0.4966, 0.6895], ["C", "2i", 0.2205, 0.479, 0.1288], ["H", "2i", 0.0517, 0.9126, 0.5924], ["H", "2i", 0.0961, 0.1549, 0.9735], ["H", "2i", 0.1486, 0.6675, 0.2998], ["H", "2i", 0.21, 0.7709, 0.837], ["H", "2i", 0.2461, 0.8686, 0.4538], ["H", "2i", 0.3335, 0.2367, 0.3821], ["H", "2i", 0.3851, 0.394, 0.498], ["H", "2i", 0.4194, 0.3655, 0.9604], ["O", "2i", 0.0842, 0.99, 0.2257], ["O", "2i", 0.3036, 0.5486, 0.6317], ["O", "2i", 0.3447, 0.5967, 0.1462], ["O", "2i", 0.4444, 0.8998, 0.0932], ["O", "2i", 0.4867, 0.0765, 0.663], ["O", "2i", 0.4975, 0.875, 0.7682], ["N", "2i", 0.0104, 0.3598, 0.6469], ["N", "2i", 0.0611, 0.7071, 0.8632], ["N", "2i", 0.0821, 0.8471, 0.5047], ["N", "2i", 0.274, 0.3633, 0.0311], ["N", "2i", 0.2856, 0.2991, 0.4687], ["Cl", "2i", 0.3874, 0.9827, 0.2203]], "relaxed_in": "r²SCAN+rVV10", "before_relaxation": {"source": "a measured one from the Crystallography Open Database", "space_group": "P-1", "cell": {"a": 4.825, "b": 9.812, "c": 10.052, "alpha": 100.44, "beta": 94.61, "gamma": 91.42}, "sites": [["C", "2i", 0.0023, 0.431, 0.1965], ["C", "2i", 0.0686, 0.2727, 0.5351], ["C", "2i", 0.0952, 0.2571, 0.0366], ["C", "2i", 0.1221, 0.4972, 0.6891], ["C", "2i", 0.2178, 0.477, 0.1278], ["H", "2i", 0.072, 0.896, 0.57], ["H", "2i", 0.077, 0.173, 0.985], ["H", "2i", 0.085, 0.657, 0.324], ["H", "2i", 0.167, 0.757, 0.838], ["H", "2i", 0.215, 0.855, 0.455], ["H", "2i", 0.319, 0.244, 0.396], ["H", "2i", 0.368, 0.385, 0.501], ["H", "2i", 0.373, 0.365, 0.968], ["O", "2i", 0.099, 0.9901, 0.2303], ["O", "2i", 0.3043, 0.5471, 0.631], ["O", "2i", 0.3435, 0.5931, 0.1459], ["O", "2i", 0.4548, 0.9013, 0.0972], ["O", "2i", 0.4839, 0.0737, 0.6645], ["O", "2i", 0.4914, 0.8764, 0.7658], ["N", "2i", 0.01, 0.3629, 0.6462], ["N", "2i", 0.0642, 0.7061, 0.865], ["N", "2i", 0.082, 0.8431, 0.5013], ["N", "2i", 0.2682, 0.3631, 0.0294], ["N", "2i", 0.2775, 0.3013, 0.4661], ["Cl", "2i", 0.3963, 0.9837, 0.2223]]}}, "measured": ["The calculation began from the structure of COD 7111205 (Davies et al., Chemical Communications, 2002, doi:10.1039/b201418c)."], "notes_on_the_results": {"notes": ["DFT reaches this structure both by itself and after a learned potential has taken the relaxation's first steps. No distortion of lower symmetry was looked for, except any that an order of spins or orbitals brings, so the crystal may be unstable against one.", "The strongest bonds, judged by their lengths, form separate C₅H₈O₂N₅ and ClO₄ groups, and the shortest contact between those is H–O at 1.70 Å. That joins two of one kind of part, and not parts of different kinds. Between atoms other than H it is O–N at 2.73 Å.", "No moments survive from a start with parallel spins.", "The band gap is direct, at the zone-boundary point k = (0.5, 0, 0). The valence bands are as high at the zone-boundary point k = (0.5, −0.5, 0), to within 0.01 eV. The conduction bands are as low at a point near k = (0.42, −0.05, 0.05), to within 0.01 eV. Here k is in the reciprocal axes of the conventional cell."]}, "run_times": {"relaxation_and_ground_state": ["The learned potential PET-MAD, first guess at the structure, which DFT may not use (50 atoms): 32 s on 4 vCPUs (AMD EPYC).", "r²SCAN+rVV10 single point, 2 runs (50 atoms, spin-polarised): 13 s (20 k-points) and 13 s (24 k-points) on 16 vCPUs (AMD EPYC).", "r²SCAN+rVV10 relaxation, 5 runs (50 atoms): from 9 s (24 k-points, 2 steps) to 31 s (20 k-points, 13 steps) on 16 vCPUs, summing to 1.7 min.", "r²SCAN+rVV10 single point with band energies, 3 runs (50 atoms, 24 k-points): from 20 s (bands at 54 k-points) to 29 s (bands at 101 k-points) on 16 vCPUs, summing to 72 s.", "Together these used 55 vCPU-minutes."]}}